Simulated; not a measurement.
{"formula": "BaAgSb", "space_group": "P6_3/mmc", "property": "electronic permittivity and Born charges", "method": {"name": "HSE06 perturbation theory, with the ions held, on the structure from r²SCAN+rVV10", "program": "dft", "known_error": "In our tests of HSE06 on 19 crystals without moments, the electronic permittivity was typically 2% from the measured one, and at worst 35% too low."}, "notes": ["The indices and the reflectance, at normal incidence, hold well below the gap and above the vibrations, and the polarisability is by Clausius and Mossotti's relation. A single permittivity is a mean over directions, and the single index and the reflectance follow from the mean electronic permittivity. The principal indices are listed lowest first, and the birefringence is their spread.", "Tensors have x along a and y in the plane of a and b, and a Born tensor is that of the atom at its site's listed position, with a row for each direction of the field.", "The structure's stability wasn't tested in HSE06.", "The remaining notes are on the crystal's structure and ground state.", "With spin–orbit coupling a gap in r²SCAN+rVV10 is usually too narrow, so it needn't be nearer the real one than the gap without."], "caution": "Some of these results are doubtful; see the notes after them.", "structure": {"cell": {"a": 4.843, "c": 9.202}, "sites": [["Ba", "2a", 0, 0, 0], ["Ag", "2c", "1/3", "2/3", 0.25], ["Sb", "2d", "1/3", "2/3", 0.75]], "relaxed_in": "r²SCAN+rVV10", "starting_structure": "a calculated one from the Materials Project"}, "values": {"electronic_permittivity": 11.5, "refractive_index": 3.39, "principal_refractive_indices": [2.933, 3.591, 3.591], "birefringence": 0.658, "reflectance_below_the_gap": 0.296, "electronic_polarisability_Å3_per_formula_unit": 17.3, "electronic_permittivity_tensor": [[12.9, 0, 0], [0, 12.9, 0], [0, 0, 8.6]], "born_charges_e": [{"site": "Ba", "mean": 2.61, "tensor": [[2.41, 0, 0], [0, 2.41, 0], [0, 0, 3.02]]}, {"site": "Ag", "mean": 0.6, "tensor": [[0.97, 0, 0], [0, 0.97, 0], [0, 0, -0.14]]}, {"site": "Sb", "mean": -3.21, "tensor": [[-3.38, 0, 0], [0, -3.38, 0], [0, 0, -2.88]]}]}, "ground_state": {"method": "r²SCAN+rVV10", "program": "dft", "energy_above_hull_meV_per_atom": 0, "magnetic_order": "none"}, "notes_on_the_results": {"notes": ["Where the gap without exact exchange is narrow or closed, as it is here, HSE06's electronic permittivity can be far off.", "Spin–orbit coupling more than halves the gap in r²SCAN+rVV10, so these values, which leave it out, may be far off.", "The remaining notes are on the crystal's structure and ground state.", "In r²SCAN+rVV10, a gap as narrow as this crystal's is often half the real one, or less."]}, "run_times": {"this_property": ["HSE06 single point (6 atoms, 75 k-points): 14 s on 16 vCPUs (AMD EPYC).", "HSE06 DFPT permittivity and Born charges with their ground state (6 atoms, 75 k-points, 2,048-point k-mesh for the field's response in a reduced basis, 18-point k-mesh for the exact exchange in that response): 8.5 min on 32 vCPUs (AMD EPYC).", "Together these used 4.6 vCPU-hours."]}}